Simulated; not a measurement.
{"formula": "BaY2Te4", "space_group": "Pnma", "property": "lattice thermal conductivity", "of": {"temperature_K": 600}, "method": {"name": "the phonons' Boltzmann equation with three-phonon, four-phonon and isotope scattering, and wave-like tunnelling between branches, on forces from r²SCAN+rVV10", "program": "The DFT code, phono3py 4.13 and FourPhonon 1.3, with our own scripts for the force constants", "known_error": "In our test of r²SCAN near 300 K on 44 crystals that are bonded in three dimensions, it lay typically 13% above single crystals' measured values and 50% above polycrystals', and one in ten was off by a factor of 2."}, "notes": ["The conductivity is a mean over directions, for the perfect lattice as it is at 0 K, whether or not that survives to this temperature.", "The force constants were fitted to the forces in 50 randomly displaced supercells, with Born charges found by perturbation theory with r²SCAN.", "The strongest bonds set the cubic forces' share, which says little of a loosely held atom.", "The carriers' medians are weighted by the heat that each mode carries, and that of the free path needn't be the product of the other two. These medians follow whichever modes still carry the heat, so more scattering can raise them.", "The carriers' speed along a direction is only its part that way, and the figures that name no direction are of the mean.", "Branches are counted from the lowest at each wavevector.", "The phonons' mesh has 195 wavevectors, and a listed mode's share of the heat is that of all its equivalent wavevectors together. The modes nearest Γ also stand for the longer waves that the mesh misses, so their shares, and those of the lowest frequencies, depend on the mesh.", "Tunnelling between branches is in the conductivity, and is left out of the shares of the heat and of the medians.", "An element's sites are numbered in the order in which the structure lists them.", "Wavevectors q are in the reciprocal axes of the conventional cell.", "The values leave out spin–orbit coupling.", "The remaining notes are on the crystal's structure and ground state.", "Without spin–orbit coupling, a narrow gap in r²SCAN+rVV10 of a compound of Sb, Te, Hg or Tl can be too wide as well as too narrow.", "With spin–orbit coupling a gap in r²SCAN+rVV10 is usually too narrow, so it needn't be nearer the real one than the gap without."], "caution": "The crystal's structure or ground state is in some doubt; see the notes after the results.", "values": {"conductivity_W_per_m_K": 0.96, "conductivity_by_axis_W_per_m_K": {"a": 0.66, "b": 1.4, "c": 0.78}, "isotopically_pure_conductivity_W_per_m_K": 0.96, "conductivity_in_100_nm_grains_W_per_m_K": 0.82, "conductivity_by_axis_within_one_100_nm_grain_W_per_m_K": {"a": 0.57, "b": 1.2, "c": 0.66}, "frequency_below_which_heat_is_carried_in_100_nm_grains_cm-1": {"50%": 40, "90%": 92}, "percent_of_heat_by_the_lowest_three_branches_in_100_nm_grains": 40, "lattice_thermal_diffusivity_mm2_per_s": 0.83, "isochoric_heat_capacity_MJ_per_m3_K": 1.16, "heat_carriers": {"median_free_path_nm": 11, "median_speed_km_per_s": 1.7, "median_lifetime_ps": 6.5, "percent_of_heat_capacity_that_carries_half_the_heat": 1.4}, "heat_carriers_along_the_best_direction": {"median_speed_km_per_s": 1.2, "median_lifetime_ps": 5.4, "percent_of_heat_capacity_that_carries_half_the_heat": 1.8}, "heat_carriers_along_the_worst_direction": {"median_speed_km_per_s": 1.2, "median_lifetime_ps": 7.3, "percent_of_heat_capacity_that_carries_half_the_heat": 0.55}, "frequency_below_which_heat_is_carried_cm-1": {"50%": 35, "90%": 86}, "percent_of_heat_by_frequency_cm-1": {"0 to 20": 18, "20 to 40": 39, "40 to 60": 22, "60 to 80": 8, "80 to 100": 7, "100 to 120": 2, "over 120": 4}, "percent_of_heat_by_branch": {"1": 17, "2": 16, "3": 13, "4": 9, "5": 6, "6": 5, "7 to 84": 35}, "modes_that_carry_the_most_heat": [{"branch": 3, "at": "q = (0, 1/13, 0)", "equivalent_wavevectors": 2, "frequency_cm-1": 21, "speed_km_per_s": 3.6, "lifetime_ps": 36, "percent_of_heat": 4.8}, {"branch": 1, "at": "q = (1/5, 1/13, 1/3)", "equivalent_wavevectors": 8, "frequency_cm-1": 19, "speed_km_per_s": 1.9, "lifetime_ps": 23, "percent_of_heat": 2.7}, {"branch": 4, "at": "q = (0, 0, 1/3)", "equivalent_wavevectors": 2, "frequency_cm-1": 25, "speed_km_per_s": 3.4, "lifetime_ps": 16, "percent_of_heat": 2.5}, {"branch": 4, "at": "q = (1/5, 0, 1/3)", "equivalent_wavevectors": 4, "frequency_cm-1": 29, "speed_km_per_s": 3.2, "lifetime_ps": 11, "percent_of_heat": 2.4}, {"branch": 2, "at": "q = (0, 1/13, 1/3)", "equivalent_wavevectors": 4, "frequency_cm-1": 17, "speed_km_per_s": 1.9, "lifetime_ps": 34, "percent_of_heat": 2.3}, {"branch": 5, "at": "q = (0, 1/13, 1/3)", "equivalent_wavevectors": 4, "frequency_cm-1": 34, "speed_km_per_s": 3.4, "lifetime_ps": 9.7, "percent_of_heat": 2.3}, {"branch": 3, "at": "q = (1/5, 1/13, 0)", "equivalent_wavevectors": 4, "frequency_cm-1": 27, "speed_km_per_s": 3.5, "lifetime_ps": 11, "percent_of_heat": 2.2}, {"branch": 3, "at": "q = (1/5, 0, 0)", "equivalent_wavevectors": 2, "frequency_cm-1": 17, "speed_km_per_s": 3.5, "lifetime_ps": 15, "percent_of_heat": 1.5}], "heat_capacity_weighted_anharmonic_linewidth_percent_of_frequency": 3.1, "cubic_forces_at_classical_thermal_displacements_percent_of_harmonic": 28, "four_phonon_percent_of_heat_carrying_phonons_scattering": 14, "tunnelling_percent_of_conductivity": 22}, "structure": {"cell": {"a": 13.708, "b": 4.458, "c": 16.193}, "sites": [["Ba", "4c", 0.2385, 0.25, 0.1695], ["Y", "4c", 0.059, 0.25, 0.3906], ["Y", "4c", 0.0815, 0.25, 0.9036], ["Te", "4c", 0.0914, 0.25, 0.5765], ["Te", "4c", 0.2956, 0.25, 0.8387], ["Te", "4c", 0.3723, 0.25, 0.5292], ["Te", "4c", 0.4726, 0.25, 0.284]], "relaxed_in": "r²SCAN+rVV10", "starting_structure": "a measured one from the Crystallography Open Database"}, "ground_state": {"method": "r²SCAN+rVV10", "program": "dft", "energy_above_hull_meV_per_atom": 0, "magnetic_order": "none"}, "notes_on_the_results": {"notes": ["The conductivity would be 16% higher without four-phonon scattering, and 1% lower in the relaxation-time approximation.", "Our own correction for the longest sound waves, which phono3py's mesh samples poorly, gives 10% of the conductivity.", "The grains' walls are taken to scatter every phonon. The conductivity in grains includes 0.22 W/(m K) of tunnelling, which was calculated again with the walls' scattering added to the modes' widths. The values by axis within one grain include tunnelling.", "Tunnelling isn't calculated again for the mean values without four-phonon scattering and with one isotope of each element, but is held at 0.22 W/(m K).", "By the fitted force constants, the lowest optical mode at Γ is 31 cm⁻¹, moving the atoms mostly along a, with 62% of its kinetic energy on Te (22% on Te4 and 17% on Te2), 22% on Y (14% on Y1) and 16% on Ba; and the lowest mode of the waves that double the cell, at q = (0, 0, 1/2), is 17 cm⁻¹, moving the atoms mostly along a, with 62% of its kinetic energy on Te (16% on Te4 and 16% on Te1), 22% on Y (12% on Y1 and 10% on Y2) and 16% on Ba. Under 40 cm⁻¹ the fit can be off by tens of cm⁻¹, and can hide a weak instability. A mode can be low because its atoms are heavy, so these shares needn't show which atom is held most loosely.", "A separate calculation of its harmonic spectrum, by frozen waves, found no imaginary mode at its own wavevectors.", "The remaining notes are on the crystal's structure and ground state.", "The ground state's band edges weren't searched for again with spin–orbit coupling, so its gap with that may be too wide."]}, "run_times": {"this_property": ["Drawing of randomly displaced supercells: 2 s on 4 vCPUs (AMD EPYC).", "r²SCAN+rVV10 single point, 54 runs: from 24 s (112 atoms, 1 k-point) to 3.1 min (140 atoms, 2×2×2 k-mesh) on 16 vCPUs, summing to 38 min.", "r²SCAN DFPT permittivity and Born charges with their ground state (28 atoms, 24 k-points, further k-points of its own for the field's response): 2.7 min on 16 vCPUs (AMD EPYC).", "phono3py and FourPhonon, phonon Boltzmann transport with three-phonon scattering and randomly sampled four-phonon processes, after a fit of force constants to given forces (28 atoms, 195 three-phonon q-points): 5.5 min on 16 vCPUs (Intel Xeon).", "Together these used 12 vCPU-hours."]}}